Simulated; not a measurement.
{"formula": "Sr4Cu", "space_group": "Pm-3m", "property": "magnetic moments under pressure", "method": {"name": "r²SCAN, from cells of slightly less and more volume with the shape and atoms relaxed, at 0 K", "program": "dft", "known_error": "In our tests of r²SCAN on three strongly magnetic metals, the net moment's fall with pressure was within 12% of the measured one in two of them, but three times too small in YFe₂, and in 29 crystals whose d ln m/d ln V was 1 or more, another meta-GGA found no magnetic order in half, and typically differed by a factor of two in the rest."}, "caution": "The crystal's structure or ground state is in some doubt; see the notes after the results.", "structure": {"cell": {"a": 6.17}, "sites": [["Sr", "1a", 0, 0, 0], ["Sr", "3c", 0, 0.5, 0.5], ["Cu", "1b", 0.5, 0.5, 0.5]], "relaxed_in": "r²SCAN", "starting_structure": "a calculated one from the Alexandria database"}, "values": {"log_moment_slope_with_log_volume": 0.04, "hydrostatic_bulk_modulus_GPa": 17.0}, "ground_state": {"method": "r²SCAN", "program": "dft", "energy_above_hull_meV_per_atom": 47, "magnetic_order": "ferromagnetic"}, "notes_on_the_results": {"notes": ["With 2% less and more volume (steps of 0.02 in ln V), and the shape and atoms relaxed, in the same magnetic order, the pressure changes by +0.35 and −0.33 GPa, which is a bulk modulus of 17.0 GPa.", "The integral of the spin density's size, which is 0.28 μB per atom, changes by −0.18% when squeezed and by −0.01% when stretched, so d ln m/d ln V is 0.04. The net moment changes by +0.002 and −0.003 μB per formula unit.", "The remaining notes are on the crystal's structure and ground state.", "DFT often gives a metal weak moments that the real one lacks, so this one's may not be real."]}, "run_times": {"this_property": ["r²SCAN relaxation in a fixed cell, 3 runs (5 atoms, 500 k-points, spin-polarised, 1 step): 9 to 17 s each on 16 vCPUs (Intel Xeon), summing to 37 s."]}}